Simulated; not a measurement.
{"what": "The least recoil energy that knocks Br off a surface, as in sputtering and in the ion step of plasma atomic layer etching", "surface": "a rearranged form of amorphous InGaZnO₄ with OH, then modified (OH replaced by Br: 6 in the cell, or 5.2 per nm²)", "kick": "It's given to the Br atom, along the outward normal.", "series": "Other records change the material, its ending, the modifier, its coverage, the kicked atoms or the angle.", "method": "Born–Oppenheimer molecular dynamics in plane-wave PAW DFT, with r²SCAN in VASP, a cutoff of 400 eV and no dipole correction. It has Γ alone, Gaussian smearing of 0.08 eV, whose free energy it follows, and the PAW files Br, Ga_d, H, In_d, O and Zn.", "search": "The kicked atoms are given one common velocity, and the rest start still, at 0 K. Velocity Verlet moves them on VASP's forces, with no thermostat and a time step that keeps each move under about 0.1 Å. As bonds stretch, the electrons are solved again from spin-polarised starts, and a lower state is taken. A trial near the threshold then goes back to about where that state became the lower. The energy that it still gains is added to the outward motion of the kicked atoms and their ligands. A trial ends once the leading atom has turned back, or has come clear, with whatever it carries, by 2.5 Å more than the covalent radii's sum and at least 4 Å, or by 0.8 Å less once it's over the whole slab and pulled by under 0.2 eV/Å. One that does neither in 1.6 ps or 700 steps, or that nears the slab's next image, counts as not leaving. One that is clear counts as leaving if it has energy to spare. That is its kinetic energy along the normal, less the binding that remains and the numerical drift of the total energy, of which a hot molecule, or one with atoms that weren't kicked, is charged only its rise's share. The binding comes from the slab and the fragment calculated apart, each neutral and as it stands. Kicks are tried until one that takes it off and one that doesn't lie within 6%. That assumes that a stronger kick never does less, which can fail where the atom runs into others or can take them with it. Where that seemed likely, a weaker kick was tried too.", "limits": "This is one site and one direction, and counts only the first flight. What leaves is taken to be neutral, and the electrons stay in their lowest state that was found. Their total spin is free to change, which a real flight may be too quick for, and would then cost more. There are no vibrations, which would spread the threshold, and no spin–orbit coupling, which would lower it for a heavy open-shell atom. It isn't the ion energy at which sputtering begins, since an ion passes on only part of its energy, and that has to be turned outwards.", "check_against_measurements": "Three thresholds in r²SCAN were checked against electron-beam damage. A threshold's largest part is the energy to free an atom, which was checked by 24 elements' cohesive energies, without zero-point or spin–orbit terms. In r²SCAN those are a mean of 0.36 eV (6%) off, and the differences between elements 0.51 eV (25%), of which 94% have the right sign. The three thresholds meet the marks that were set beforehand, and those differences miss theirs, of 20%. Neither check has a surface of this sort, so it's unchecked.", "slab": "Ga₁₂In₁₂Zn₁₂Br₆H₈O₄₉, over 116 Å². The slab was cut from a glass that the learned potential PET-MAD-S 1.6 quenched from the melt, and that r²SCAN+rVV10 relaxed to zero stress. Its lower part is held, and carries three split water molecules. That potential placed the water, and annealed the slab, and r²SCAN+rVV10 then chose among several forms. This is one patch of 1.2 nm² of one glass, whose sites differ from each other and from other patches'. All that, and any count in its name, describes the surface as it was first made. A further search with nothing added, on learned potentials and then in DFT, found a rearranged form, which is the start here. Its energy against the first, in eV a cell, is -0.44 in r²SCAN+rVV10, -0.20 in RPBE and -0.43 in rev-vdW-DF2. Back bonds broken: 3 Ga–O, 2 In–O and 1 Zn–O. New ones: 2 In–O, 1 Ga–O and 1 Zn–O. A real surface needn't have this form. The modified layer is the lowest, in r²SCAN+rVV10 in our DFT code, of those that learned potentials proposed after 6,276 trial structures. A plasma leaves a layer that is less ordered, and often thicker. Its lattice is r²SCAN+rVV10's, from our DFT code. Its free atoms were relaxed in r²SCAN in VASP, to a largest force of 0.03 eV/Å.", "threshold_in_r²SCAN": {"eV": 4.38, "between_eV": [4.324, 4.562], "found": "where the spare energy vanishes, by interpolation", "the_Br_leaves_just_above_it_as": "Br", "ratio_to_the_frozen_removal_energy": 1.15}, "the_kicked_atoms": {"about": "In r²SCAN, before the kick. Bonds are judged by distance, up to 1.25 times the covalent radii's sum, but none is counted between a compound's cations, and only one for an H on a non-metal. Bader's charges scatter by about 0.1 e between like atoms.", "kicked_mass_Da": 79.9, "depth_of_the_Br_under_the_highest_atom_Å": 0.0, "bonds_to_the_rest_Å": {"Br–In": [2.56], "Br–Ga": [2.68]}, "Bader_charges_e": {"the_kicked_Br": -0.51, "mean_of_the_atoms_that_hold_it": {"Ga": 1.84, "In": 1.75}}, "the_slab's_gap_on_these_k_points_eV": 2.11}, "frozen_removal_energy": {"about": "The energy to take the kicked atoms far away with every atom frozen, theirs and the slab's, as single points on the r²SCAN structure. The slab and the free atoms are each neutral, and each the lowest that a few starting spins led to. The other methods start from r²SCAN's electronic states, and only rVV10 has long-range dispersion. Nothing relaxes, so it's more than a desorption energy.", "eV": {"r²SCAN": 3.79, "r²SCAN+rVV10": 3.94, "PBEsol": 3.7, "RPBE": 3.11, "HSE06": 3.7}, "the_methods": "agree that it costs energy", "spread_eV": 0.83, "spread_%_of_r²SCAN's": 21.9, "moments_in_r²SCAN_μB": {"free Br": 1, "the slab that is left": 1.0}}, "trials_in_r²SCAN": [{"kick_eV": 4.324, "outcome": "Br comes clear, but would fall back", "after_fs": 184, "steps_calculated": 123, "highest_rise_Å": 3.48, "kinetic_energy_along_the_normal_eV": 0.53, "binding_that_remains_eV": 0.62, "spare_eV": -0.07, "gained_by_changes_of_spin_state_eV": 0.03, "drift_of_the_total_energy_%_of_the_kick": -0.5}, {"kick_eV": 4.562, "outcome": "Br leaves", "after_fs": 165, "steps_calculated": 110, "highest_rise_Å": 3.47, "kinetic_energy_along_the_normal_eV": 0.82, "binding_that_remains_eV": 0.61, "spare_eV": 0.22, "gained_by_changes_of_spin_state_eV": 0.03, "drift_of_the_total_energy_%_of_the_kick": -0.2}, {"kick_eV": 5.612, "outcome": "Br leaves", "after_fs": 124, "steps_calculated": 83, "highest_rise_Å": 3.41, "kinetic_energy_along_the_normal_eV": 2.0, "binding_that_remains_eV": 0.62, "spare_eV": 1.38, "gained_by_changes_of_spin_state_eV": 0.01, "drift_of_the_total_energy_%_of_the_kick": 0.0}], "the_slowest_flight_that_left": {"about": "In r²SCAN, after the kick of 4.562 eV. The rise, the kinetic energy and the pull are along the normal, for the centre of mass of the kicked atoms with any ligands that hung on them, less any that have broken away. Their moment is that within the PAW spheres, which hold only part of it.", "columns": ["fs", "rise_Å", "kinetic_energy_eV", "the_cell's_potential_energy_eV", "pull_back_eV_per_Å", "moment_μB"], "rows": [[16.3, 0.53, 3.98, 0.56, 1.72, 0.0], [32.8, 1.01, 3.11, 1.31, 1.74, 0.0], [52.3, 1.51, 2.32, 1.98, 1.45, 0.0], [76.3, 2.03, 1.66, 2.54, 1.08, 0.0], [101.8, 2.5, 1.23, 2.94, 0.74, 0.0], [133.3, 3.01, 0.96, 3.17, 0.42, 0.28]], "hardest_pull_eV_per_Å": 1.84, "at_a_rise_of_Å": 0.75, "as_Br_comes_clear": {"angle_from_the_normal_deg": 23, "kinetic_energy_of_its_sideways_motion_eV": 0.14, "kinetic_energy_of_the_slab_eV": 0.36, "largest_move_of_an_atom_of_the_slab_Å": 0.87}}, "least_energy_of_a_particle_that_could_give_the_kick": {"about": "By the kinematics of one elastic head-on collision, from the r²SCAN threshold. They hold only for one direct hit from behind the atom, as by an electron that has crossed a thin foil, and aren't thresholds for a plasma's ions.", "an_ion_eV": {"He": 24.1, "Ne": 6.8, "Ar": 4.93, "Kr": 4.38, "Xe": 4.66}, "an_electron_keV": 140.0}, "tests_of_the_method": {"The frozen removal energy in r²SCAN on a shifted 2×2 mesh": {"eV": 3.93, "difference_eV": 0.14, "difference_%": 3.6}, "The frozen removal energy in r²SCAN with harder or semicore PAW files at 600 eV": {"eV": 3.8, "difference_eV": 0.0, "difference_%": 0.1}}, "structure": {"about": "In Å, with atoms counted from 0.", "cell": [[10.829, 0.0, 0.0], [0.318, 10.751, 0.0], [0.0, 0.0, 25.9]], "symbols": ["O", "O", "Zn", "Zn", "O", "In", "In", "O", "O", "O", "Zn", "O", "O", "In", "Ga", "Ga", "O", "O", "O", "O", "O", "Zn", "O", "In", "In", "O", "O", "O", "O", "In", "O", "In", "Zn", "O", "Ga", "Zn", "In", "O", "Zn", "O", "O", "H", "H", "O", "H", "H", "O", "H", "H", "In", "O", "O", "O", "O", "Ga", "O", "O", "Zn", "O", "O", "Ga", "O", "O", "O", "O", "Ga", "Ga", "In", "Zn", "Zn", "In", "In", "Ga", "O", "O", "O", "Ga", "O", "O", "Zn", "O", "Zn", "O", "O", "O", "O", "Ga", "Ga", "Ga", "O", "Br", "Br", "H", "Br", "Br", "Br", "Br", "O", "H"], "positions": [[8.868, 9.608, 3.05], [4.489, 2.702, 5.114], [3.717, 7.121, 3.902], [6.086, 3.032, 4.03], [6.423, 4.947, 3.963], [3.377, 4.463, 5.578], [2.622, 1.39, 5.402], [1.716, 3.176, 5.243], [3.888, 10.652, 4.162], [0.259, 7.92, 5.051], [0.766, 6.134, 4.088], [2.601, 5.678, 4.016], [10.501, 5.272, 5.447], [7.698, 0.346, 4.124], [4.83, 9.322, 5.173], [9.493, 8.29, 4.071], [5.386, 7.717, 4.442], [3.435, 8.628, 6.243], [8.09, 4.944, 6.619], [6.345, 10.305, 5.376], [8.415, 7.617, 5.45], [1.709, 9.127, 5.236], [9.246, 10.39, 5.787], [6.727, 6.307, 5.645], [10.23, 7.105, 6.838], [7.258, 2.042, 5.269], [2.184, 5.177, 7.183], [3.678, 0.929, 7.12], [9.913, 2.411, 6.734], [0.573, 3.853, 6.89], [4.987, 5.459, 6.582], [7.68, 9.351, 6.783], [4.381, 7.154, 7.381], [0.994, 0.127, 5.881], [10.218, 0.599, 6.681], [8.079, 2.971, 6.749], [5.629, 1.426, 6.6], [6.286, 7.765, 7.385], [2.419, 8.978, 7.968], [6.467, 2.804, 7.964], [10.09, 6.826, 2.95], [9.985, 6.903, 2.0], [9.552, 5.044, 5.396], [6.706, 1.677, 2.732], [6.159, 1.301, 2.038], [6.772, 5.285, 3.134], [2.513, 8.651, 3.381], [1.832, 8.44, 2.737], [3.297, 10.146, 3.561], [2.354, 5.442, 9.304], [0.572, 8.509, 7.877], [3.279, 7.326, 8.904], [10.348, 5.529, 8.211], [7.136, 5.713, 9.207], [10.276, 9.313, 9.109], [8.791, 8.311, 8.422], [6.613, 0.101, 7.956], [5.669, 4.582, 8.291], [3.008, 10.136, 9.38], [1.54, 2.425, 8.27], [2.932, 1.244, 8.89], [10.012, 0.319, 8.524], [4.284, 4.629, 9.681], [4.463, 1.696, 9.901], [8.946, 3.264, 9.207], [8.623, 4.942, 8.449], [7.158, 7.571, 9.209], [6.559, 1.264, 9.595], [4.08, 8.584, 10.133], [9.225, 0.286, 11.858], [1.814, 2.673, 12.294], [10.746, 2.057, 9.551], [4.806, 3.294, 10.805], [8.115, 7.795, 11.138], [1.639, 1.391, 10.664], [10.282, 6.72, 12.82], [8.423, 3.332, 11.029], [7.56, -0.005, 10.925], [1.341, 4.201, 10.851], [10.887, 8.375, 12.252], [9.724, 2.085, 11.47], [1.96, 10.285, 11.123], [6.634, 2.915, 11.042], [5.939, 8.68, 10.107], [9.138, 4.973, 11.371], [10.839, 9.686, 10.851], [8.483, 6.453, 12.334], [7.002, 9.248, 11.533], [0.157, 5.391, 11.66], [0.68, 6.644, 10.265], [0.637, 4.175, 13.995], [13.57, 8.137, 12.231], [10.896, 6.398, 9.523], [2.199, 0.584, 13.726], [5.958, 9.584, 13.527], [6.836, 5.735, 13.741], [9.841, 9.917, 13.936], [3.884, 3.358, 12.416], [4.366, 2.938, 13.144]], "held_atoms": [0, 1, 2, 3, 4, 5, 6, 7, 8, 9, 10, 11, 12, 13, 14, 15, 16, 17, 18, 19, 20, 21, 22, 23, 24, 25, 26, 27, 28, 29, 30, 31, 32, 33, 34, 35, 36, 37, 38, 39, 40, 41, 42, 43, 44, 45, 46, 47, 48], "kicked_atoms": [90], "direction_of_the_kick": [0, 0, 1], "moves_of_over_0.2_Å_by_the_end_of_the_trial_at_4.562_eV": {"O 59": [0.03, 0.11, 0.19], "In 70": [-0.08, 0.01, 0.4], "O 74": [-0.06, 0.14, 0.29], "O 78": [0.09, 0.19, 0.84], "Zn 79": [0.04, 0.09, 0.21], "Ga 88": [-0.1, 0.14, -0.13], "O 89": [0.07, -0.29, -0.24], "Br 90": [0.46, -0.48, 3.47], "H 92": [0.04, -0.33, -0.29], "Br 93": [-0.09, -0.05, 0.26], "O 97": [0.0, -0.16, 0.18], "H 98": [0.06, -0.17, 0.14]}}, "run_times": ["r²SCAN relaxation in VASP (99 atoms): 1,965 s on 16 vCPUs (Intel Xeon).", "single point in VASP (r²SCAN), 9 runs (98 to 99 atoms): 214 to 1,081 s each on 16 vCPUs (AMD EPYC, Intel Xeon).", "single points of a free atom or molecule in VASP, in several spin states (r²SCAN), 2 runs (1 atoms): 54 to 69 s each on 16 vCPUs (AMD EPYC).", "a leg of a r²SCAN trajectory in VASP, 12 runs (99 atoms): 2,594 to 5,463 s each on 16 vCPUs (AMD EPYC, Intel Xeon).", "single points in VASP (r²SCAN, r²SCAN+rVV10, PBEsol, RPBE), 2 runs (98 to 99 atoms): 689 to 744 s each on 16 vCPUs (AMD EPYC, Intel Xeon).", "single points of a free atom or molecule in VASP, in several spin states (r²SCAN, r²SCAN+rVV10, PBEsol, RPBE) (1 atoms): 83 s on 16 vCPUs (AMD EPYC).", "r²SCAN single point in VASP, with Bader's charges by critic2 (99 atoms): 347 s on 16 vCPUs (AMD EPYC).", "single points in VASP (r²SCAN, HSE06), 2 runs (98 to 99 atoms): 852 to 1,629 s each on 16 vCPUs (AMD EPYC, Intel Xeon).", "single points of a free atom or molecule in VASP, in several spin states (r²SCAN, HSE06) (1 atoms): 62 s on 16 vCPUs (Intel Xeon)."]}